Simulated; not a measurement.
{"formula": "BaV(PO4)2", "space_group": "C2/m", "property": "band gap and magnetic moments under pressure", "method": {"name": "r²SCAN+U (U = 1 eV on V), from cells of slightly less and more volume with the shape and atoms relaxed, at 0 K", "program": "dft", "known_error": "In our tests of r²SCAN on nine mostly stiff crystals without moments, the gap's dE/d ln V was on average 1.0 eV from the measured one and its dE/dP 7 meV per GPa, though a soft crystal's error per GPa can be many times that, and those tests say nothing of a magnet's slopes."}, "notes": ["The remaining notes are on the crystal's structure and ground state.", "r²SCAN+U can choose the wrong magnetic order, or give one to a crystal that really has none.", "A U can give moments to a compound with one d electron that really has none, as it does the metal SrVO₃, and VO₂, whose ions really pair."], "caution": "Some of these results are doubtful; see the notes after them.", "structure": {"cell": {"a": 8.104, "b": 5.202, "c": 7.749, "beta": 95.49}, "sites": [["Ba", "2a", 0, 0, 0], ["V", "2c", 0, 0, 0.5], ["P", "4i", 0.3699, 0, 0.7046], ["O", "4i", 0.2246, 0, 0.5596], ["O", "4i", 0.3151, 0, 0.8858], ["O", "8j", 0.0254, 0.257, 0.3192]], "relaxed_in": "r²SCAN+U (U = 1 eV on V)", "starting_structure": "a calculated one, made by putting other elements into a structure from the Materials Project or the Crystallography Open Database and relaxing it with the learned potential PET-OMat"}, "values": {"gap_slope_with_pressure_meV_per_GPa": 13.3, "gap_slope_with_log_volume_eV": -0.81, "least_direct_gap_slope_with_log_volume_eV": -0.36, "log_moment_slope_with_log_volume": 0.29, "hydrostatic_bulk_modulus_GPa": 60.9}, "ground_state": {"method": "r²SCAN+U", "program": "dft", "energy_above_hull_meV_per_atom": 0, "band_gap_eV": 1.43, "magnetic_order": "antiferromagnetic"}, "notes_on_the_results": {"notes": ["With 2% less and more volume (steps of 0.02 in ln V), and the shape and atoms relaxed, in the same magnetic order, the pressure changes by +1.25 and −1.19 GPa, which is a bulk modulus of 60.9 GPa. Each 1% of volume changes a by 0.53%, b by 0.07% and c by 0.37%, and the angles too.", "The r²SCAN+U gap changes by +16 meV when squeezed and by −16 meV when stretched, so dE/d ln V is −0.81 eV and dE/dP is 13.3 meV per GPa.", "The least direct gap changes by +6 meV when squeezed and by −8 meV when stretched, so its dE/d ln V is −0.36 eV and its dE/dP is 5.9 meV per GPa.", "The integral of the spin density's size, which is 0.10 μB per atom, changes by −0.57% when squeezed and by +0.60% when stretched, so d ln m/d ln V is 0.29.", "A slope of under 1 eV in the volume is within the method's error, so even its sign is unsure."]}, "run_times": {"this_property": ["r²SCAN+U relaxation in a fixed cell, 9 runs (24 atoms, 128 k-points, spin-polarised): from 62 s (4 steps) to 1.7 min (7 steps) on 16 vCPUs (AMD EPYC), summing to 12 min.", "r²SCAN+U single point with band energies, 3 runs (24 atoms, 128 k-points, spin-polarised): from 46 s to 70 s (both of those: bands at 76 k-points) on 16 vCPUs (AMD EPYC), summing to 2.8 min.", "Together these used 4.0 vCPU-hours."]}}